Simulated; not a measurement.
{"formula": "CsVP2O7", "space_group": "P2_1/c", "property": "magnetocrystalline anisotropy and orbital moments", "method": {"name": "r²SCAN with spin–orbit coupling, in the projected form, by second variation, without the spins' canting", "program": "dft", "known_error": "Our tests hardly cover such a crystal, and so don't give its error. r²SCAN has no unique form for spins that can tilt. On 60 random magnets with small cells, in the DFT code but with older PAW data and coarser k-meshes, the spin–orbit part in its multicollinear form, which we trust less, differed from the projected form's by a median of 21%, and had the other sign for 6."}, "notes": ["These values belong to the calculated collinear order, which may well not be the real one, and another order would have others.", "The anisotropy is for 0 K, and includes the dipolar energy. We haven't tested the orbital moments against measurements.", "The remaining notes are on the crystal's structure and ground state.", "In our tests on oxides, the gap in r²SCAN with a U missed measured ones by 0.5 eV on average, and was about as often too wide as too narrow.", "r²SCAN+U can choose the wrong magnetic order, or give one to a crystal that really has none."], "caution": "Some of these results are doubtful; see the notes after them.", "values": {"anisotropy_constant_MJ_per_m3": 0.068, "anisotropy_energy_meV_per_magnetic_atom": 0.067, "easy_axis": "[0.39 0 1]", "hard_axis": "[1 0 −0.11]", "direction_is_clear_of_the_known_error": null, "spin_magnetisation_T": 0.15, "orbital_moments_μB": {"spins along [0.39 0 1]": {"V": -0.042}, "spins along b": {"V": -0.029}}}, "structure": {"cell": {"a": 7.734, "b": 10.044, "c": 8.362, "beta": 104.84}, "sites": [["Cs", "4e", 0.1944, 0.202, 0.0403], ["V", "4e", 0.2409, 0.6012, 0.2589], ["P", "4e", 0.1345, 0.5949, 0.8337], ["P", "4e", 0.428, 0.6273, 0.6832], ["O", "4e", 0.0078, 0.004, 0.7672], ["O", "4e", 0.0986, 0.7384, 0.7716], ["O", "4e", 0.1575, 0.5847, 0.0177], ["O", "4e", 0.3218, 0.5497, 0.7998], ["O", "4e", 0.3219, 0.6005, 0.5074], ["O", "4e", 0.3861, 0.0661, 0.7726], ["O", "4e", 0.4402, 0.7272, 0.233]], "relaxed_in": "r²SCAN+U (U = 1 eV on V)", "starting_structure": "a measured one from the Crystallography Open Database"}, "ground_state": {"method": "r²SCAN+U", "program": "dft", "energy_above_hull_meV_per_atom": 0, "magnetic_order": "ferromagnetic", "kind_of_order_is_decided_in_this_method": false}, "notes_on_the_results": {"notes": ["These values may be far off, even in sign, since it is an insulator whose V has 2 of one spin's d orbitals, and none of the other's, over 80% full.", "Spin–orbit coupling is added to the collinear state by second variation. In r²SCAN the spin moments within atomic spheres are V 1.54 μB. This calculation leaves out the U, so its moments and gap differ from the ground state's. Without spin–orbit coupling, and on a rough k-mesh, the gap is about 0.9 eV.", "The easiest direction comes out as [0.39 0 1]. Spins along b cost 0.067 meV per magnetic atom more, and along [1 0 −0.11], the hardest, 0.134. The barrier between the first two is K = 0.068 MJ/m³. In our tests on insulators semilocal functionals have missed by as much as this K, so which direction is easiest is in some doubt.", "In meV per magnetic atom, the energy along b less that along [0.39 0 1] is made of +0.066 from spin–orbit coupling in second variation and +0.001 from the dipolar fields between the atoms (without a sample's shape). Half the change in each element's spin–orbit energy is Cs +0.000, V +0.063, P +0.001, O +0.002. That splits what two elements cause together equally between them, and would add up to the first part if second order were exact.", "Orbital moments are means over a site's atoms, projected on orthogonalised (Löwdin) atomic orbitals, in second variation, and positive where parallel to the atom's spin.", "The anisotropy field 2|K|/M would be 1.15 T and the hardness 1.97, but no field, magnetic hardness or energy product is given as a value where μ₀M is under 0.2 T.", "The dipolar part is summed over the spin density of the run without spin–orbit coupling. It leaves out each atom's field on itself, taking an atom to be all the points that lie nearest to it. With touching spheres as the atoms, it would be +0.000 meV per magnetic atom, in place of +0.001.", "In its projected form, r²SCAN sees the spin density only along the direction that is being tested, so a tilt of the spins away from that direction has no exchange field. Symmetry lets the spins cant when they lie along some of these directions. The projected form leaves out the energy of that canting, which can exceed the whole anisotropy, and reverse its sign. Second variation in the multicollinear form, which includes canting but can also give an ion a false anisotropy, above all one of spin ½, would make the whole energy along b less that along [0.39 0 1] +0.001 meV per magnetic atom, in place of +0.067, and [1 0 0.10] the easiest direction.", "The finest k-mesh has 192 points, with a smearing of 0.05 eV. The directions are compared by their free energies at that smearing. The PAW data and the cutoff, of 594 eV, are the defaults of the DFT code.", "The remaining notes are on the crystal's structure and ground state.", "The magnetic order is undecided, since the lowest states are too close to rank with confidence.", "The gap depends on the order: in r²SCAN+U and on the same k-points, another state, with opposed spins and no net moment, has a gap that is 0.07 eV wider."]}, "run_times": {"this_property": ["r²SCAN single point, 2 runs (44 atoms, spin-polarised): 66 s (20 k-points) and 72 s (24 k-points) on 8 vCPUs (Intel Xeon).", "NumPy and SciPy, dipolar sum over the spin density: 58 s on 8 vCPUs (Intel Xeon).", "r²SCAN single point with force-theorem magnetic anisotropy, continued from the converged state, 3 runs (44 atoms, 24 k-points, spin-polarised): from 3.0 min to 13 min (192-point k-mesh for the non-self-consistent bands) on 8 vCPUs (Intel Xeon), summing to 27 min.", "Together these used 4.1 vCPU-hours."]}}